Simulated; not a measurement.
{"formula": "FeBAs2O6", "space_group": "C2/c", "property": "lattice thermal conductivity", "of": {"temperature_K": 300}, "method": {"name": "the phonons' Boltzmann equation with three-phonon, four-phonon and isotope scattering but none by spins, and wave-like tunnelling between branches, on forces from r²SCAN+U+rVV10", "program": "The DFT code, phono3py 4.13 and FourPhonon 1.3, with our own scripts for the force constants", "known_error": "In our test of r²SCAN+rVV10 near 300 K on 14 crystals of layers or chains, and none of molecules, it was typically a factor of 1.4 from the measured value, and mostly too high. None of those was a metal or a magnet, or held hydrogen."}, "notes": ["The crystal is taken as perfectly ordered, and any mixing of its elements on one kind of site, as in a solid solution, would usually lower the conductivity, and greatly if their masses differ widely.", "The conductivity is a mean over directions, for the perfect lattice as it is at 0 K, whether or not that survives to this temperature.", "The force constants were fitted to the forces in 70 randomly displaced supercells, with Born charges found by perturbation theory with PBEsol+U, on the crystal as relaxed in that, with a U of 3.5 eV on Fe.", "Across weak bonds the value is the least sure: in three layered crystals, other random supercells moved it by 11 to 24%, and the ratio of the best direction to the worst by up to 37%.", "The forces are those of the antiferromagnetic state that was calculated, at 0 K. Heat that the spins carry is left out, and so is their scattering of phonons. That scattering would lower the lattice's part, above all where the spins are disordered. In our test at 300 K, MnF₂, MnO and MnTe, and NiO and Fe₂O₃ with a U, came out at 0.7 to 1.4 times their measured conductivities, but Cr₂O₃ at 3.4 times.", "The strongest bonds set the cubic forces' share, which says little of a loosely held atom.", "The carriers' medians are weighted by the heat that each mode carries, and that of the free path needn't be the product of the other two. These medians follow whichever modes still carry the heat, so more scattering can raise them.", "The carriers' speed along a direction is only its part that way, and the figures that name no direction are of the mean.", "Branches are counted from the lowest at each wavevector.", "The phonons' mesh has 378 wavevectors, and a listed mode's share of the heat is that of all its equivalent wavevectors together. The modes nearest Γ also stand for the longer waves that the mesh misses, so their shares, and those of the lowest frequencies, depend on the mesh.", "Tunnelling between branches is in the conductivity, and is left out of the shares of the heat and of the medians.", "An element's sites are numbered in the order in which the structure lists them.", "The heat capacity and the diffusivity too are the vibrations' alone.", "Wavevectors q are in the reciprocal axes of the conventional cell.", "The remaining notes are on the crystal's structure and ground state.", "In our tests on oxides, the gap in r²SCAN with a U missed measured ones by 0.5 eV on average, and was about as often too wide as too narrow.", "r²SCAN+U+rVV10 can choose the wrong magnetic order, or give one to a crystal that really has none."], "structure": {"cell": {"a": 13.879, "b": 7.992, "c": 4.903, "beta": 110.89}, "sites": [["Fe", "4e", 0, 0.1146, 0.25], ["B", "4e", 0, 0.8013, 0.25], ["As", "8f", 0.1827, 0.3653, 0.1566], ["O", "8f", 0.0488, 0.2973, 0.0214], ["O", "8f", 0.0742, 0.0918, 0.6798], ["O", "8f", 0.1707, 0.4325, 0.492]], "relaxed_in": "r²SCAN+U+rVV10 (U = 2.5 eV on Fe)", "starting_structure": "a calculated one from the Alexandria database"}, "values": {"conductivity_W_per_m_K": 3.3, "conductivity_by_axis_W_per_m_K": {"a": 1.8, "b": 2.4, "c": 6.0}, "principal_conductivities_W_per_m_K": [1.4, 2.4, 6.0], "isotopically_pure_conductivity_W_per_m_K": 3.3, "conductivity_in_100_nm_grains_W_per_m_K": 2.7, "conductivity_by_axis_within_one_100_nm_grain_W_per_m_K": {"a": 1.4, "b": 2.0, "c": 5.0}, "frequency_below_which_heat_is_carried_in_100_nm_grains_cm-1": {"50%": 66, "90%": 250}, "percent_of_heat_by_the_lowest_three_branches_in_100_nm_grains": 47, "lattice_thermal_diffusivity_mm2_per_s": 1.4, "isochoric_heat_capacity_MJ_per_m3_K": 2.26, "heat_carriers": {"median_free_path_nm": 12, "median_speed_km_per_s": 2.1, "median_lifetime_ps": 5.4, "percent_of_heat_capacity_that_carries_half_the_heat": 2.3}, "heat_carriers_along_the_best_direction": {"median_speed_km_per_s": 2.0, "median_lifetime_ps": 5.2, "percent_of_heat_capacity_that_carries_half_the_heat": 1.7}, "heat_carriers_along_the_worst_direction": {"median_speed_km_per_s": 1.2, "median_lifetime_ps": 9.2, "percent_of_heat_capacity_that_carries_half_the_heat": 0.44}, "frequency_below_which_heat_is_carried_cm-1": {"50%": 57, "90%": 228}, "percent_of_heat_by_frequency_cm-1": {"0 to 50": 40, "50 to 100": 33, "100 to 150": 10, "150 to 200": 5, "200 to 250": 4, "250 to 300": 2, "300 to 350": 1, "over 350": 5}, "percent_of_heat_by_branch": {"1": 16, "2": 19, "3": 19, "4": 12, "5": 4, "6": 4, "7 to 60": 25}, "modes_that_carry_the_most_heat": [{"branch": 3, "at": "q = (1/3, 0, 0)", "equivalent_wavevectors": 2, "frequency_cm-1": 25, "speed_km_per_s": 3.5, "lifetime_ps": 38, "percent_of_heat": 2.9}, {"branch": 3, "at": "q = (2/9, 0, −1/9)", "equivalent_wavevectors": 2, "frequency_cm-1": 45, "speed_km_per_s": 5.2, "lifetime_ps": 17, "percent_of_heat": 2.6}, {"branch": 4, "at": "q = (1/9, 1/7, 1/9)", "equivalent_wavevectors": 4, "frequency_cm-1": 57, "speed_km_per_s": 4.7, "lifetime_ps": 9.5, "percent_of_heat": 2.1}, {"branch": 3, "at": "q = (1/9, 0, 1/9)", "equivalent_wavevectors": 2, "frequency_cm-1": 50, "speed_km_per_s": 5.0, "lifetime_ps": 14, "percent_of_heat": 2.1}, {"branch": 1, "at": "q = (1/3, 0, 0)", "equivalent_wavevectors": 2, "frequency_cm-1": 19, "speed_km_per_s": 2.8, "lifetime_ps": 40, "percent_of_heat": 2.0}, {"branch": 4, "at": "q = (2/9, 1/7, −1/9)", "equivalent_wavevectors": 4, "frequency_cm-1": 53, "speed_km_per_s": 5.0, "lifetime_ps": 8.2, "percent_of_heat": 2.0}, {"branch": 3, "at": "q = (1/3, 1/7, 0)", "equivalent_wavevectors": 4, "frequency_cm-1": 36, "speed_km_per_s": 3.2, "lifetime_ps": 17, "percent_of_heat": 1.8}, {"branch": 3, "at": "q = (0, 1/7, 0)", "equivalent_wavevectors": 2, "frequency_cm-1": 22, "speed_km_per_s": 3.5, "lifetime_ps": 33, "percent_of_heat": 1.7}], "heat_capacity_weighted_anharmonic_linewidth_percent_of_frequency": 2.3, "cubic_forces_at_classical_thermal_displacements_percent_of_harmonic": 14, "four_phonon_percent_of_heat_carrying_phonons_scattering": 10, "tunnelling_percent_of_conductivity": 10}, "ground_state": {"method": "r²SCAN+U+rVV10", "program": "dft", "energy_above_hull_meV_per_atom": 139, "magnetic_order": "antiferromagnetic"}, "notes_on_the_results": {"notes": ["The direction of the lowest principal value lies 4° from the normal to b and c.", "The conductivity would be 12% higher without four-phonon scattering, and 3% lower in the relaxation-time approximation.", "Our own correction for the longest sound waves, which phono3py's mesh samples poorly, gives 11% of the conductivity.", "The grains' walls are taken to scatter every phonon. The conductivity in grains includes 0.34 W/(m K) of tunnelling, which was calculated again with the walls' scattering added to the modes' widths. The values by axis within one grain include tunnelling.", "Tunnelling isn't calculated again for the mean values without four-phonon scattering and with one isotope of each element, but is held at 0.34 W/(m K).", "By the fitted force constants, the lowest optical mode at Γ is 47 cm⁻¹, with 61% of its kinetic energy on As, 27% on O (15% on O1) and 10% on Fe; and the lowest mode of the waves that double the cell, at q = (1/2, 1/2, 0), is 32 cm⁻¹, with 42% of its kinetic energy on O (17% on O3 and 13% on O2), 30% on As and 24% on Fe. Under 40 cm⁻¹ the fit can be off by tens of cm⁻¹, and can hide a weak instability. A mode can be low because its atoms are heavy, so these shares needn't show which atom is held most loosely.", "A separate calculation of its harmonic spectrum, by frozen waves, found no imaginary mode at its own wavevectors."]}, "run_times": {"this_property": ["Drawing of randomly displaced supercells: 3 s on 4 vCPUs (AMD EPYC).", "r²SCAN+U+rVV10 single point, 74 runs (spin-polarised): from 9 s (60 atoms, 6 k-points) to 82 s (100 atoms, 4 k-points) on 16 vCPUs, summing to 29 min.", "PBEsol+U single point (20 atoms, 45 k-points, spin-polarised): 25 s on 4 vCPUs (Intel Xeon).", "PBEsol+U relaxation, 2 runs (20 atoms, spin-polarised): 20 s (144 k-points, 2 steps) and 28 s (45 k-points, 10 steps) on 16 vCPUs.", "PBEsol+U single point with band energies, 3 runs (20 atoms, 144 k-points, spin-polarised): from 21 s (bands at 25 k-points) to 33 s (bands at 87 k-points) on 16 vCPUs (AMD EPYC), summing to 78 s.", "PBEsol+U DFPT permittivity and Born charges with their ground state (20 atoms, 60 k-points, further k-points of its own for the field's response, spin-polarised): 44 s on 16 vCPUs (AMD EPYC).", "phono3py and FourPhonon, phonon Boltzmann transport with three-phonon scattering and randomly sampled four-phonon processes, after a fit of force constants to given forces (20 atoms, 378 three-phonon q-points): 8.2 min on 16 vCPUs (Intel Xeon).", "Together these used 11 vCPU-hours."]}}